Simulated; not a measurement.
{"formula": "C12H6KN4O2S", "space_group": "P2_1/m", "property": "surface energy and band edges", "of": {"face": "(1 0 -1)", "termination": "H, with H at 0.77 Å, C at 1.06 Å, half a plane of H at 1.18 Å, C at 1.48 Å, H at 1.74 Å, C at 2.03 Å, CH at 2.22 Å and N at 2.61 Å beneath it as cut"}, "method": {"name": "r²SCAN+rVV10 on a slab, with HSE06 for the band edges that are marked so", "program": "dft", "known_error": "Magnets with a gap are untested, and on ten faces of other crystals ionisation energies were on average 0.8 eV too low in r²SCAN and 0.4 eV off in HSE06, and up to 1.7 and 1.1 too low."}, "notes": ["The slab was started in the crystal's magnetic order, and no other was tried at the face.", "Layers, chains or molecules can stay where the learned potential left them, with forces under the limit, so the outer atoms' moves are unsure.", "The cut isn't flat, but goes round some atoms.", "The cut breaks no bond between nearest neighbours.", "The slab's atoms weren't shaken in DFT, so any distortion that orders the orbitals at the face may have been missed. In our tests with a U on six faces whose ions have a choice of orbitals, shaking lowered two surface energies, by 12 and 23%.", "The slab is bare and stoichiometric. A learned potential (PET-OMat) chose its cut and starting positions, from which r²SCAN+rVV10 relaxed it, with its middle held. A reconstruction may have been missed.", "The remaining notes are on the crystal's structure and ground state.", "r²SCAN+rVV10 can choose the wrong magnetic order, or give one to a crystal that really has none."], "caution": "The crystal's structure or ground state is in some doubt; see the notes after the results.", "values": {"surface_energy_J_per_m2": 0.13, "cleavage_energy_meV_per_A2": 16.5, "ionisation_energy_eV": 4.03, "electron_affinity_eV": 3.63, "ionisation_energy_hse06_eV": 4.27, "electron_affinity_hse06_eV": 3.28, "tensile_surface_stress_averaged_over_directions_N_per_m": -0.1, "outer_atoms_move_out_from_slab_middle_A": {"H": -0.02}}, "structure": {"cell": {"a": 9.536, "b": 6.463, "c": 9.754, "beta": 108.87}, "sites": [["K", "2e", 0.1414, 0.25, 0.1311], ["C", "2e", 0.2419, 0.25, 0.53], ["C", "2e", 0.3177, 0.25, 0.6791], ["C", "2e", 0.458, 0.25, 0.4734], ["C", "2e", 0.4701, 0.25, 0.7252], ["C", "2e", 0.5114, 0.25, 0.1214], ["C", "2e", 0.5313, 0.25, 0.3625], ["C", "2e", 0.5439, 0.25, 0.6221], ["C", "2e", 0.6648, 0.25, 0.1506], ["C", "2e", 0.688, 0.25, 0.4029], ["C", "2e", 0.7018, 0.25, 0.6625], ["C", "2e", 0.7538, 0.25, 0.2936], ["C", "2e", 0.7738, 0.25, 0.5532], ["O", "4f", 0.0421, 0.0634, 0.8456], ["N", "2e", 0.309, 0.25, 0.4298], ["N", "2e", 0.4461, 0.25, 0.2229], ["N", "2e", 0.7954, 0.25, 0.7985], ["N", "2e", 0.9214, 0.25, 0.6052], ["H", "2e", 0.1217, 0.25, 0.492], ["H", "2e", 0.2558, 0.25, 0.7546], ["H", "2e", 0.4367, 0.25, 0.0101], ["H", "2e", 0.5358, 0.25, 0.8387], ["H", "2e", 0.7127, 0.25, 0.0638], ["H", "2e", 0.8734, 0.25, 0.3229], ["S", "2e", 0.9616, 0.25, 0.7813]], "relaxed_in": "r²SCAN+rVV10", "starting_structure": "a measured one from the Crystallography Open Database", "slab": {"atoms": 156, "thickness_A": 23.5, "surface_cell": {"a": 6.46, "b": 11.22, "gamma": 90.0}}}, "ground_state": {"method": "r²SCAN+rVV10", "program": "dft", "energy_above_hull_meV_per_atom": 251, "magnetic_order": "ferromagnetic", "kind_of_order_is_decided_in_this_method": false}, "notes_on_the_results": {"notes": ["The remaining notes are on the crystal's structure and ground state.", "The magnetic order is undecided, since a rougher run with opposed spins, which are slight within the atomic spheres, ended near or below parallel spins and wasn't followed up.", "In r²SCAN+rVV10, a gap as narrow as this crystal's is often half the real one, or less."]}, "run_times": {"this_property": ["The learned potential PET-OMat, first guess at the structure, which DFT may not use (52 atoms): 27 s on 4 vCPUs (AMD EPYC).", "The learned potential PET-OMat, screening and relaxations of candidate slabs, 6 runs: from 9 s (at most 96 atoms) to 34 min (at most 200 atoms, 12 faces) on 16 vCPUs (AMD EPYC), summing to 45 min.", "r²SCAN+rVV10 relaxation in a fixed cell, 6 runs (spin-polarised, cell with vacuum): from 90 s (104 atoms, 8 k-points, 5 steps) to 4.0 min (156 atoms, 9 k-points, 13 steps) on 16 vCPUs (AMD EPYC), summing to 15 min.", "r²SCAN+rVV10 single point, 12 runs (spin-polarised): from 17 s (52 atoms, 60 k-points) to 1.8 min (156 atoms, 15 k-points, cell with vacuum) on 16 vCPUs (AMD EPYC), summing to 10 min.", "r²SCAN+rVV10 single point with band energies, 5 runs (spin-polarised): from 16 s (52 atoms, 18 k-points, bands at 1 k-point) to 3.2 min (156 atoms, 9 k-points, bands at 14 k-points, cell with vacuum) on 16 vCPUs (AMD EPYC), summing to 8.2 min.", "HSE06 single point (52 atoms, 18 k-points, spin-polarised): 46 s on 32 vCPUs (AMD EPYC).", "HSE06 single point, 3 runs (104 atoms, spin-polarised, cell with vacuum): from 3.4 min (4 k-points) to 6.0 min (6 k-points) on 16 vCPUs (AMD EPYC), summing to 14 min.", "Together these used 25 vCPU-hours.", "These runs were for 3 cuts of its faces together."]}}